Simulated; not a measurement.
{"formula": "Cu3In2Cr4Se12", "space_group": "C2/m", "property": "relaxed structure and formation energy", "method": {"name": "r²SCAN", "program": "dft", "known_error": "On magnetic metals in our tests, it missed measured formation enthalpies by 0.08 eV per atom and volumes by 2% on average. Its competing phases and elements may have used any of our builds. Put on one zero, their energies agreed within 0.13 meV per atom in nine of ten, but about one magnetic run in fifty ended in another state."}, "notes": ["A learned potential took the relaxation's first steps, and DFT finished it. No distortion of lower symmetry was looked for, except any that an order of spins or orbitals brings, so the crystal may be unstable against one.", "The hull is built from a list of measured and predicted phases of these elements, in the same method. Most of those were relaxed by a learned potential and then loosely by DFT, which in a few left the potential's cell as it was.", "In our tests the cohesive energies of 22 transition metals missed by 0.4 eV per atom on average, and a compound carries its elements' errors in proportion.", "The states at the Fermi level are averaged over about 0.1 eV.", "A label such as Cu1 counts that element's sites, in the structure's order.", "Without a U, r²SCAN can turn an insulating sulfide or selenide with moments into a metal, as r²SCAN did GaV₄S₈ in our tests, though most such metals had no gap in HSE06 either.", "r²SCAN can give a metal moments that are too large, or that the real one lacks, and can choose the wrong order."], "caution": "Some of these results are doubtful; see the notes after them.", "structure": {"cell": {"a": 12.949, "b": 7.415, "c": 18.691, "beta": 89.99}, "sites": [["Cu", "4i", 0.1658, 0, 0.2094], ["Cu", "4i", 0.1671, 0, 0.46], ["Cu", "4i", 0.4991, 0, 0.8698], ["In", "2a", 0, 0, 0], ["In", "2d", 0, 0.5, 0.5], ["In", "4i", 0.1709, 0, 0.8318], ["Cr", "4e", 0.25, 0.25, 0], ["Cr", "4i", 0.3332, 0, 0.6646], ["Cr", "8j", 0.0832, 0.2494, 0.6654], ["Se", "4i", 0.0055, 0, 0.7412], ["Se", "4i", 0.1669, 0, 0.5904], ["Se", "4i", 0.1759, 0, 0.0793], ["Se", "4i", 0.3308, 0, 0.9248], ["Se", "4i", 0.3374, 0, 0.4091], ["Se", "4i", 0.4986, 0, 0.7397], ["Se", "8j", 0.0808, 0.2548, 0.4089], ["Se", "8j", 0.0934, 0.2553, 0.9195], ["Se", "8j", 0.2484, 0.2441, 0.7389]], "relaxed_in": "r²SCAN", "before_relaxation": {"source": "a calculated one from the Materials Project", "space_group": "C2/m", "cell": {"a": 13.043, "b": 7.462, "c": 18.849, "beta": 90}, "sites": [["Cu", "4i", 0.1668, 0, 0.209], ["Cu", "4i", 0.1669, 0, 0.4591], ["Cu", "4i", 0.4977, 0, 0.8723], ["In", "2a", 0, 0, 0], ["In", "2d", 0, 0.5, 0.5], ["In", "4i", 0.168, 0, 0.8328], ["Cr", "4e", 0.25, 0.25, 0], ["Cr", "4i", 0.3332, 0, 0.6659], ["Cr", "8j", 0.0832, 0.2497, 0.6663], ["Se", "4i", 0.0047, 0, 0.7401], ["Se", "4i", 0.1666, 0, 0.5919], ["Se", "4i", 0.1778, 0, 0.0786], ["Se", "4i", 0.3291, 0, 0.926], ["Se", "4i", 0.3374, 0, 0.407], ["Se", "4i", 0.4989, 0, 0.7404], ["Se", "8j", 0.0809, 0.2564, 0.407], ["Se", "8j", 0.0944, 0.2559, 0.921], ["Se", "8j", 0.2477, 0.2426, 0.7389]]}}, "values": {"formation_energy_eV_per_atom": -0.613, "energy_above_hull_meV_per_atom": 50, "cohesive_energy_eV_per_atom": 3.51, "band_gap_eV": 0.0, "states_at_fermi_level_per_eV_per_atom": 0.52, "unenhanced_sommerfeld_coefficient_mJ_per_K2_per_mol_of_atoms": 1.23, "density_g_per_cm3": 5.83, "volume_Å3_per_atom": 21.36, "magnetic_order": "ferromagnetic", "kind_of_order_is_decided_in_this_method": false, "net_moment_μB_per_formula_unit": 9.84, "dimensions_of_bonding": 3, "is_polar": false, "nearest_neighbours_Å": {"Cu–Se": 2.38, "Cr–Se": 2.53, "In–Se": 2.7}, "neighbours": {"Cu1, Cu2 and Cu3": "4 Se at 2.38 to 2.44 Å [CuSe₄ tetrahedron, angles 100 to 116°]", "In1, In2 and In3": "6 Se at 2.70 to 2.73 Å [InSe₆ octahedron, angles 84 to 97°]", "Cr1, Cr2 and Cr3": "6 Se at 2.53 to 2.56 Å [CrSe₆ octahedron, angles 86 to 94°]", "Se1, Se3, Se4, Se5, Se7 and Se9": "1 Cu at 2.39 to 2.44 Å, 2 Cr at 2.53 to 2.56 Å and 1 In at 2.70 to 2.73 Å", "Se2 and Se6": "1 Cu at 2.43 to 2.44 Å and 3 Cr at 2.56 Å", "Se8": "1 Cu at 2.38 Å, 1 Cr at 2.53 Å and 2 In at 2.70 Å"}, "shortest_distances_of_other_pairs_Å": {"Cr–Cr": 3.7, "In–Cr": 3.73, "In–In": 3.84}, "lowest_mixture_of_other_formulas": [{"formula": "CuCr2Se4", "space_group": "Fd-3m", "share_of_atoms": 0.667, "formation_energy_eV_per_atom": -0.709, "structure_is_from": "the Materials Project"}, {"formula": "CuIn5Se8", "space_group": "C2", "share_of_atoms": 0.167, "formation_energy_eV_per_atom": -0.659, "structure_is_by_analogy": true}, {"formula": "CuInSe2", "space_group": "I-42d", "share_of_atoms": 0.143, "formation_energy_eV_per_atom": -0.559, "structure_is_from": "the Materials Project"}, {"formula": "Se", "share_of_atoms": 0.024}], "energy_above_that_mixture_meV_per_atom": 50}, "notes_on_the_results": {"notes": ["Through its 4 Se, Cu1 shares corners with 4 In and 8 Cr. Through its 4 Se, Cu2 shares corners with 3 In and 9 Cr. Through its 4 Se, Cu3 shares corners with 5 In and 7 Cr. Through its 6 Se, In1 shares edges with 2 In and 4 Cr, and corners with 6 Cu. Through its 6 Se, In2 shares edges with 6 Cr, and corners with 6 Cu. Through its 6 Se, In3 shares edges with 1 In and 5 Cr, and corners with 6 Cu. Through its 6 Se, Cr1 shares edges with 4 In and 2 Cr, and corners with 6 Cu. Through their 6 Se, Cr2 and Cr3 each share edges with 2 In and 4 Cr, and corners with 6 Cu.", "The formation energy is relative to fcc Cu, tetragonal In, antiferromagnetic bcc Cr and trigonal Se.", "No other structure of this formula was found to lie lower.", "The magnetic order is undecided, since the lowest states are too close to rank with confidence.", "Its Fermi level lies about 0.6 eV below a gap of about 0.5 eV, with 6 holes between them for every 42 atoms."]}, "run_times": {"relaxation_and_ground_state": ["The learned potential PET-OMat, first guess at the structure, which DFT may not use (42 atoms): 6 s on 4 vCPUs (AMD EPYC).", "r²SCAN single point, 67 runs: from 17 s (42 atoms, 9 k-points, spin-polarised) to 5.7 min (84 atoms, 24 k-points, spin-polarised, light settings) on 16 vCPUs, summing to 2.8 h.", "r²SCAN relaxation (42 atoms, 50 k-points, spin-polarised, 5 steps): 57 s on 16 vCPUs (AMD EPYC).", "r²SCAN single point with band energies, 2 runs (42 atoms, 120 k-points, spin-polarised): 2.5 min (bands at 5 k-points) and 5.4 min (bands at 104 k-points) on 16 vCPUs (Intel Xeon).", "Together these used 47 vCPU-hours."]}}